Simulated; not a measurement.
{"material": "Sc₅Pb₃ on GaN(0001)", "family": "contacts to nitride semiconductors", "design": {"semiconductor": "GaN", "face": "(0001)", "contact": "Sc5Pb3"}, "name": "Sc₅Pb₃ on GaN(0001)", "semiconductor": "GaN", "semiconductor_face": "(0001)", "contact": "Sc5Pb3", "contact_structure": "relaxed from COD 2310215", "contact_space_group": "P6_3/mcm", "spin": "none, so any magnetic order is left out", "terminating_element": null, "segregated_element": null, "method": "Periodic cells of alternating semiconductor and contact, each with two interfaces and its own orientation of the contact, which takes the strain. The learned potential PET-MAD chose each cell's endings and arrangement. Our DFT code then relaxed all but the semiconductor's middle in r²SCAN (PAW, 480 eV). A barrier joins r²SCAN's Fermi level to the bulk's HSE06 band edges through the electrostatic potential in that middle, with spin–orbit coupling in the valence edge. It is the named face's, and the interface energy is the mean of that face's and the opposite one's. The interface energy is against the bulk semiconductor and the strained contact, whose strain energy is the learned potential's, at the chemical potentials given, which are in the middle of any range that is left free, and against the pure element for any added atoms. That with no reservoir has each cell at the potentials that favour it least, of those that the two crystals allow. A relaxation has settled once its forces are under 0.12 eV/Å and the next step promises under 0.03 eV, or once they are under 0.35 eV/Å and two steps have gained under 0.03 eV.", "check_against_measurements": {"summary": "This method failed its comparison with measurements on such contacts. Against published electron barriers of 13 contacts on GaN and AlN, it was 1.16 eV off (root mean square), though studies of n-type and p-type layers differ by more than that among themselves. Within one study, the difference between two contacts was 1.00 eV off, which is worse than the 0.42 eV of predicting none. AlGaN₂, BN, most compounds and interface energies are unchecked. That comparison came before the search was made to favour stoichiometric faces, and a rerun of most of its cases was still worse than predicting none. The calculated gaps of GaN and AlN are 3.15 and 5.61 eV, against a measured 3.43 (Liu et al., MRS Proceedings) and 6.02 (Physical Review B 82, 075208, 2010). So these values are this method's, and aren't known to be a real contact's.", "properties": {}}, "notes": ["on this polar face the barrier is rough, as the potential's slope in the semiconductor's middle is followed in a straight line to the face", "every interface is clean and at 0 K; the search lets the outer 3 to 4 Å of each crystal mix, which for a reactive metal can take up most or all of the contact, as that may be only 11 Å thick", "the search is short and can miss the lowest arrangement, and the barriers have no image lowering or band bending", "the k-mesh is shifted to leave out the zone's centre, so states at a band's very edge aren't sampled; a negative barrier means that the Fermi level lies in the band, and its size is rough", "VASP supplied the band edges' small steps from the k-mesh to the true extrema, and the spin–orbit shift", "in choosing the cells, any more or less N than a stoichiometric face has was priced at whichever end of the semiconductor's range of chemical potentials favours it least", "the search could add or remove outer atoms, so the element that meets the contact needn't be the one that usually ends this face"], "caution": "Some of these results are doubtful; see the notes after them.", "electron_barrier_eV": 0.49, "hole_barrier_eV": 2.67, "hse06_band_gap_eV": 3.15, "interface_energy_J_per_m2": 0.87, "interface_energy_with_no_reservoir_J_per_m2": 1.17, "values_are": "means over the cells", "cells_without_a_result": 0, "barrier_standard_error_eV": 0.27, "barrier_standard_error_is": "from the 0.27 eV by which such a contact's cells usually scatter", "chemical_potentials_against_the_elements_eV": {"Ga": -0.65, "N": -0.65, "Sc": -0.5, "Pb": -0.83}, "cells": [{"contact_face": "(0001)", "contact_strains_percent": [-0.9, -0.9], "area_angstrom2": 61.6, "formula": "Ga61N64Pb14Sc24", "electron_barrier_eV": 0.49, "hole_barrier_eV": 2.67, "interface_energy_J_per_m2": 0.87, "rough_electron_barrier_at_the_opposite_face_eV": 0.08, "depth_of_the_deepest_atom_whose_bonding_differs_from_the_bulks_angstrom": 5.2, "k_mesh": [4, 4, 1], "largest_force_eV_per_angstrom": 0.077, "relaxation_settled": true, "thickest_mixed_layer_angstrom": 1.7, "contact_atoms": 38, "contact_atoms_over_3.6_angstrom_from_the_semiconductors": 20, "structure_from_the_learned_potential": {"lattice_angstrom": [[-1.594, 8.284, 0.0], [-6.377, -5.523, 0.0], [2.378, 0.472, 38.371]], "species": ["Pb", "Pb", "Sc", "Pb", "Sc", "Sc", "N", "Pb", "Pb", "Sc", "Sc", "Sc", "N", "N", "N", "N", "N", "N", "N", "Ga", "Ga", "Ga", "Ga", "Ga", "Ga", "Ga", "N", "N", "N", "N", "N", "N", "N", "Ga", "Ga", "Ga", "Ga", "Ga", "Ga", "Ga", "N", "N", "N", "N", "N", "N", "N", "Ga", "Ga", "Ga", "Ga", "Ga", "Ga", "Ga", "N", "N", "N", "N", "N", "N", "N", "Ga", "Ga", "Ga", "Ga", "Ga", "Ga", "Ga", "N", "N", "N", "N", "N", "N", "N", "Ga", "Ga", "Ga", "Ga", "Ga", "Ga", "Ga", "N", "N", "N", "N", "N", "N", "N", "Ga", "Ga", "Ga", "Ga", "Ga", "Ga", "Ga", "N", "N", "N", "N", "N", "N", "N", "Ga", "Ga", "Ga", "Ga", "Ga", "Ga", "Ga", "Ga", "Ga", "N", "N", "Ga", "N", "N", "N", "N", "N", "Ga", "Ga", "Ga", "Ga", "Sc", "Ga", "Ga", "N", "N", "N", "N", "N", "Ga", "Ga", "N", "N", "Sc", "Ga", "Sc", "Sc", "Pb", "Sc", "Pb", "Pb", "Sc", "Sc", "Sc", "Pb", "Pb", "Pb", "Sc", "Sc", "Sc", "Sc", "Sc", "Pb", "Pb", "Pb", "Sc", "Sc", "Sc", "Sc", "Sc"], "cartesian_positions_angstrom": [[-1.689, 2.382, -15.53], [-0.914, -1.032, -16.09], [-3.751, 4.686, -15.107], [-5.809, 2.29, -14.571], [-6.912, -0.515, -15.054], [-1.786, 6.376, -12.339], [-2.156, 4.869, -13.683], [-4.383, -1.773, -14.109], [-2.009, 0.275, -13.358], [-6.396, 3.878, -12.158], [-2.796, 3.353, -12.418], [-4.777, 0.65, -12.224], [-4.752, 2.787, -10.918], [-6.309, -5.524, -10.842], [-6.365, 0.063, -10.843], [-3.083, 5.534, -10.798], [-3.314, 0.016, -10.705], [-4.787, -2.894, -10.691], [-1.656, 2.793, -10.705], [-1.658, -0.863, -10.109], [-6.363, 1.858, -9.994], [-4.811, -1.066, -10.048], [-4.68, 4.65, -10.045], [-1.523, 4.611, -9.996], [-6.47, -3.683, -10.037], [-3.199, 1.826, -9.975], [-1.597, -0.909, -8.169], [-6.36, 1.851, -8.101], [-4.751, 4.603, -8.128], [-4.798, -0.945, -8.124], [-1.568, 4.616, -8.093], [-3.199, 1.848, -8.076], [-6.399, -3.692, -8.113], [-3.197, -0.014, -7.46], [-1.607, 8.283, -7.455], [-3.172, 5.543, -7.457], [-4.785, -2.783, -7.46], [-1.593, 2.767, -7.428], [-6.355, 0.002, -7.429], [-4.776, 2.78, -7.423], [-4.78, -2.769, -5.526], [-6.37, 0.003, -5.509], [-3.189, -0.005, -5.527], [-4.783, 2.767, -5.504], [-0.002, -0.004, -5.525], [-1.594, 2.763, -5.507], [-3.184, 5.53, -5.526], [-6.374, -3.684, -4.859], [-1.593, 4.606, -4.857], [-4.779, -0.927, -4.86], [-6.378, 1.844, -4.855], [-1.595, -0.918, -4.858], [-3.188, 1.837, -4.858], [-4.777, 4.609, -4.857], [-6.377, -3.682, -2.917], [-1.594, 4.602, -2.917], [-4.783, -0.92, -2.917], [-6.377, 1.841, -2.917], [-1.594, -0.92, -2.917], [-3.188, 1.841, -2.917], [-4.783, 4.602, -2.917], [-4.783, -2.761, -2.277], [-6.377, 0.0, -2.277], [-3.188, 0.0, -2.277], [-4.783, 2.761, -2.277], [0.0, 0.0, -2.277], [-1.594, 2.761, -2.277], [-3.188, 5.522, -2.277], [-4.783, -2.761, -0.32], [-6.377, 0.0, -0.32], [-3.188, 0.0, -0.32], [-4.783, 2.761, -0.32], [0.0, 0.0, -0.32], [-1.594, 2.761, -0.32], [-3.188, 5.522, -0.32], [-6.377, -3.682, 0.32], [-1.594, 4.602, 0.32], [-4.783, -0.92, 0.32], [-6.377, 1.841, 0.32], [-1.594, -0.92, 0.32], [-3.188, 1.841, 0.32], [-4.783, 4.602, 0.32], [-6.377, -3.682, 2.277], [-1.594, 4.602, 2.277], [-4.783, -0.92, 2.277], [-6.377, 1.841, 2.277], [-1.594, -0.92, 2.277], [-3.188, 1.841, 2.277], [-4.783, 4.602, 2.277], [-4.783, -2.761, 2.917], [-6.377, 0.0, 2.917], [-3.188, 0.0, 2.917], [-4.783, 2.761, 2.917], [0.0, 0.0, 2.917], [-1.594, 2.761, 2.917], [-3.188, 5.522, 2.917], [-4.779, -2.769, 4.928], [-6.409, -0.044, 4.907], [-3.249, -0.006, 4.851], [-4.779, 2.773, 4.978], [0.033, 0.034, 4.853], [-1.579, 2.763, 4.973], [-3.169, 5.548, 4.907], [-6.347, -3.686, 5.567], [-1.621, 4.615, 5.63], [-4.825, -0.94, 5.543], [-6.4, 1.786, 5.449], [-1.611, -0.87, 5.532], [-3.174, 1.82, 5.289], [-4.749, 4.668, 5.532], [-1.898, 7.974, 7.541], [-4.866, 2.713, 7.774], [-4.713, 4.582, 7.531], [-4.73, -0.966, 7.532], [-2.944, -0.204, 7.758], [-1.577, 4.518, 7.639], [-6.446, 1.732, 7.5], [-6.362, -3.818, 7.691], [-1.536, -1.018, 8.811], [-3.29, 1.727, 8.167], [-4.664, -2.754, 8.242], [-1.584, 2.698, 8.293], [-3.147, 5.302, 8.507], [-6.325, -0.076, 8.335], [-6.169, -4.309, 9.982], [-3.495, 1.608, 10.242], [-1.676, -1.247, 10.67], [-4.689, -2.954, 10.173], [-3.159, 5.082, 10.464], [-6.373, -0.182, 10.266], [-1.545, 2.392, 10.33], [-3.163, -0.075, 11.088], [-1.474, 4.273, 11.054], [-4.872, -1.144, 11.32], [-0.201, -0.308, 11.522], [-4.852, 2.424, 11.33], [-4.864, 4.483, 11.479], [-6.46, 1.3, 11.589], [-1.645, 1.116, 12.22], [-4.774, 1.995, 13.658], [-2.428, 3.957, 13.746], [-1.785, 6.954, 13.792], [-5.317, -4.202, 13.948], [-3.155, -0.508, 14.132], [-5.951, -1.162, 13.996], [-4.638, 5.17, 15.34], [-1.461, 1.617, 15.415], [-1.446, -1.027, 16.917], [-3.735, 2.817, 16.964], [-5.616, -2.647, 17.025], [-4.384, -0.026, 17.088], [-1.384, 4.847, 17.015], [-6.627, 2.564, 16.897], [-4.575, 5.248, 18.574], [-1.549, 1.528, 18.615], [-5.297, -4.28, 19.872], [-3.098, -0.53, 20.25], [-2.387, 3.925, 20.279], [-1.768, 6.771, 19.912], [-5.898, -1.262, 20.108], [-4.668, 1.943, 19.927], [-4.553, 5.126, 21.995], [-1.454, 1.105, 22.082]]}, "structure_relaxed_in_r2scan": {"lattice_angstrom": [[-1.594, 8.284, 0.0], [-6.377, -5.523, 0.0], [2.272, 0.875, 38.541]], "species": ["Pb", "Pb", "Sc", "Pb", "Sc", "Sc", "N", "Pb", "Pb", "Sc", "Sc", "Sc", "N", "N", "N", "N", "N", "N", "N", "Ga", "Ga", "Ga", "Ga", "Ga", "Ga", "Ga", "N", "N", "N", "N", "N", "N", "N", "Ga", "Ga", "Ga", "Ga", "Ga", "Ga", "Ga", "N", "N", "N", "N", "N", "N", "N", "Ga", "Ga", "Ga", "Ga", "Ga", "Ga", "Ga", "N", "N", "N", "N", "N", "N", "N", "Ga", "Ga", "Ga", "Ga", "Ga", "Ga", "Ga", "N", "N", "N", "N", "N", "N", "N", "Ga", "Ga", "Ga", "Ga", "Ga", "Ga", "Ga", "N", "N", "N", "N", "N", "N", "N", "Ga", "Ga", "Ga", "Ga", "Ga", "Ga", "Ga", "N", "N", "N", "N", "N", "N", "N", "Ga", "Ga", "Ga", "Ga", "Ga", "Ga", "Ga", "Ga", "Ga", "N", "N", "Ga", "N", "N", "N", "N", "N", "Ga", "Ga", "Ga", "Ga", "Sc", "Ga", "Ga", "N", "N", "N", "N", "N", "Ga", "Ga", "N", "N", "Sc", "Ga", "Sc", "Sc", "Pb", "Sc", "Pb", "Pb", "Sc", "Sc", "Sc", "Pb", "Pb", "Pb", "Sc", "Sc", "Sc", "Sc", "Sc", "Pb", "Pb", "Pb", "Sc", "Sc", "Sc", "Sc", "Sc"], "cartesian_positions_angstrom": [[-1.692, 2.43, -15.564], [-0.86, -1.238, -16.299], [-3.765, 4.771, -15.049], [-5.604, 2.277, -14.559], [-6.932, -0.478, -15.054], [-1.801, 6.346, -12.275], [-2.14, 4.918, -13.664], [-4.479, -1.857, -14.114], [-1.975, 0.154, -13.499], [-6.295, 3.894, -12.223], [-2.528, 3.124, -12.708], [-4.717, 0.575, -12.294], [-4.786, 2.789, -10.846], [-6.313, -5.537, -10.797], [-6.359, 0.048, -10.806], [-3.087, 5.577, -10.709], [-3.315, 0.01, -10.67], [-4.774, -2.891, -10.672], [-1.638, 2.781, -10.728], [-1.658, -0.844, -10.096], [-6.355, 1.855, -10.002], [-4.818, -1.056, -10.05], [-4.669, 4.644, -10.053], [-1.537, 4.591, -10.022], [-6.449, -3.7, -10.068], [-3.208, 1.849, -10.035], [-1.601, -0.901, -8.128], [-6.365, 1.846, -8.072], [-4.754, 4.604, -8.102], [-4.802, -0.947, -8.099], [-1.574, 4.607, -8.082], [-3.2, 1.85, -8.089], [-6.397, -3.692, -8.106], [-3.204, -0.004, -7.478], [-1.605, 8.285, -7.462], [-3.173, 5.543, -7.47], [-4.786, -2.786, -7.474], [-1.597, 2.761, -7.45], [-6.364, -0.003, -7.44], [-4.774, 2.776, -7.44], [-4.782, -2.769, -5.517], [-6.373, 0.001, -5.498], [-3.192, -0.002, -5.52], [-4.782, 2.765, -5.498], [-0.002, -0.001, -5.511], [-1.596, 2.762, -5.503], [-3.184, 5.529, -5.515], [-6.376, -3.683, -4.868], [-1.595, 4.604, -4.866], [-4.78, -0.926, -4.87], [-6.378, 1.843, -4.865], [-1.597, -0.917, -4.87], [-3.189, 1.837, -4.867], [-4.779, 4.607, -4.868], [-6.377, -3.682, -2.917], [-1.594, 4.602, -2.917], [-4.783, -0.92, -2.917], [-6.377, 1.841, -2.917], [-1.594, -0.92, -2.917], [-3.188, 1.841, -2.917], [-4.783, 4.602, -2.917], [-4.783, -2.761, -2.277], [-6.377, 0.0, -2.277], [-3.188, 0.0, -2.277], [-4.783, 2.761, -2.277], [0.0, 0.0, -2.277], [-1.594, 2.761, -2.277], [-3.188, 5.522, -2.277], [-4.783, -2.761, -0.32], [-6.377, 0.0, -0.32], [-3.188, 0.0, -0.32], [-4.783, 2.761, -0.32], [0.0, 0.0, -0.32], [-1.594, 2.761, -0.32], [-3.188, 5.522, -0.32], [-6.377, -3.682, 0.32], [-1.594, 4.602, 0.32], [-4.783, -0.92, 0.32], [-6.377, 1.841, 0.32], [-1.594, -0.92, 0.32], [-3.188, 1.841, 0.32], [-4.783, 4.602, 0.32], [-6.377, -3.682, 2.277], [-1.594, 4.602, 2.277], [-4.783, -0.92, 2.277], [-6.377, 1.841, 2.277], [-1.594, -0.92, 2.277], [-3.188, 1.841, 2.277], [-4.783, 4.602, 2.277], [-4.783, -2.761, 2.917], [-6.377, 0.0, 2.917], [-3.188, 0.0, 2.917], [-4.783, 2.761, 2.917], [0.0, 0.0, 2.917], [-1.594, 2.761, 2.917], [-3.188, 5.522, 2.917], [-4.805, -2.748, 4.919], [-6.425, -0.002, 4.904], [-3.206, -0.087, 4.789], [-4.752, 2.758, 4.937], [0.075, 0.078, 4.8], [-1.611, 2.77, 4.919], [-3.18, 5.52, 4.871], [-6.404, -3.641, 5.558], [-1.643, 4.602, 5.623], [-4.818, -0.898, 5.528], [-6.384, 1.843, 5.48], [-1.553, -0.895, 5.476], [-3.148, 1.707, 5.596], [-4.776, 4.648, 5.509], [-2.075, 8.084, 7.498], [-5.036, 2.908, 7.93], [-4.85, 4.737, 7.504], [-4.872, -0.785, 7.515], [-3.256, 0.343, 7.767], [-1.708, 4.661, 7.658], [-6.564, 1.897, 7.52], [-6.521, -3.672, 7.723], [-1.854, -0.765, 8.712], [-3.57, 2.069, 8.699], [-4.775, -2.556, 8.224], [-1.773, 2.866, 8.422], [-3.311, 5.522, 8.471], [-6.457, 0.089, 8.34], [-6.261, -4.109, 9.967], [-3.628, 1.868, 10.565], [-1.813, -0.984, 10.611], [-4.763, -2.763, 10.151], [-3.262, 5.327, 10.437], [-6.459, 0.051, 10.288], [-1.562, 2.609, 10.487], [-3.256, 0.128, 11.26], [-1.579, 4.525, 11.11], [-5.006, -0.946, 11.343], [-0.292, -0.113, 11.467], [-4.981, 2.716, 11.588], [-4.972, 4.772, 11.541], [-6.592, 1.52, 11.667], [-1.623, 1.298, 12.294], [-4.902, 2.292, 13.758], [-2.537, 4.236, 13.821], [-1.872, 7.175, 13.959], [-5.427, -3.964, 14.052], [-3.254, -0.199, 14.224], [-6.042, -0.953, 14.018], [-4.756, 5.486, 15.437], [-1.572, 1.93, 15.51], [-1.551, -0.713, 17.021], [-3.835, 3.13, 17.032], [-5.713, -2.324, 17.124], [-4.469, 0.286, 17.17], [-1.492, 5.164, 17.056], [-6.737, 2.895, 16.98], [-4.676, 5.562, 18.673], [-1.657, 1.88, 18.717], [-5.411, -4.003, 19.923], [-3.179, -0.215, 20.389], [-2.493, 4.237, 20.405], [-1.88, 7.077, 19.905], [-5.968, -1.014, 20.218], [-4.775, 2.241, 19.932], [-4.733, 5.288, 22.115], [-1.454, 1.33, 22.241]]}}], "notes_on_the_results": {"notes": ["in cell 1 one or more of the contact's atoms have at least four N neighbours, as in their nitride, which the mixed layer's thickness can miss; the barrier is that of this reacted interface", "in its cell the two crystals have mixed, so the interface isn't abrupt: the barrier there is that of the mixed layer found, and not of the contact's own crystal and face, and the interface energy includes the heat of that reaction, as far as this thin cell and short search let it go", "the search could add or remove atoms at the chemical potentials given, as if from a reservoir, and the interface energy includes what that gained; had the two crystals been their only source, with pure elements left over, the same cells would give 1.17 J/m², or less if those elements reacted in turn"]}, "run_times": ["structure search with the learned potential PET-MAD (163 atoms): 717 s on 16 vCPUs (AMD EPYC).", "r²SCAN relaxation in our DFT code (163 atoms): 517 s on 16 vCPUs (AMD EPYC).", "r²SCAN single point in our DFT code (163 atoms): 1,006 s on 16 vCPUs (AMD EPYC)."]}